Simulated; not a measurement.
{"formula": "AgMgScF6", "space_group": "P-31c", "property": "effective masses", "method": {"name": "r²SCAN without spin–orbit coupling or phonons, as the bare bands' conductivity masses, averaged over each edge's carriers at 300 K", "program": "The DFT code and BoltzTraP2 26.3.1", "known_error": "We have no test on bands as narrow as its holes', whose masses depend strongly on the functional, and whose real carriers often hop as small polarons, while in our tests the electrons' masses of 12 semiconductors were 8% off HSE06's."}, "notes": ["A carrier's mass is the harmonic mean over directions.", "The distance to the next band is the least at one k-point, among the states within 0.1 eV of the edge.", "The remaining notes are on the crystal's structure and ground state.", "r²SCAN puts Cu's and Ag's filled d levels too high, so such a compound's gap is typically 1 to 2 eV too narrow, and can close."], "structure": {"cell": {"a": 5.403, "c": 9.994}, "sites": [["Ag", "2b", 0, 0, 0], ["Mg", "2c", "1/3", "2/3", 0.25], ["Sc", "2d", "2/3", "1/3", 0.25], ["F", "12i", 0.0044, 0.3758, 0.1436]], "relaxed_in": "r²SCAN", "starting_structure": "a calculated one from the Alexandria database"}, "values": {"electron_mass_mₑ": 0.67, "electron_masses_by_direction_mₑ": {"in the ab plane": 0.68, "along c": 0.64}, "electron_density_of_states_mass_mₑ": 0.66, "effective_density_of_conduction_states_at_300_K_per_cm3": 1.3e+19, "conduction_bottom_at": "Γ", "distance_to_the_next_conduction_band_eV": 0.95, "hole_mass_mₑ": 10, "hole_masses_by_direction_mₑ": {"in the ab plane": 12, "along c": 7.4}, "hole_density_of_states_mass_mₑ": 21, "effective_density_of_valence_states_at_300_K_per_cm3": 2.4e+21, "valence_top_at": "M", "distance_to_the_next_valence_band_eV": 0.0}, "ground_state": {"method": "r²SCAN", "program": "dft", "energy_above_hull_meV_per_atom": 52, "magnetic_order": "none"}, "run_times": {"this_property": ["r²SCAN single point with band energies, 2 runs (18 atoms, 48 k-points): 15 s (bands at 35 k-points) and 16 s (bands at 40 k-points) on 4 vCPUs (AMD EPYC).", "r²SCAN single point with band energies, 3 runs (18 atoms, 48 k-points): from 10 s (bands at 152 k-points) to 24 s (bands at 320 k-points) on 16 vCPUs (AMD EPYC), summing to 48 s.", "BoltzTraP2, band interpolation and Boltzmann transport (18 atoms, 5 bands, 187 irreducible k-points): 5 s on 4 vCPUs (AMD EPYC).", "Together these used 15 vCPU-minutes."]}}